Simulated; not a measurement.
{"material": "amorphous SiO₂/largely crystalline HfO₂ with an oxide layer of 75% Y and 25% P", "family": "dipole layers between amorphous silica and largely crystalline hafnia", "design": {"dopant": "P", "codopant": "Y", "share": 75}, "added_cations_1e14_per_cm2": {"P": 1.81, "Y": 5.44}, "method": "Learned potentials made this structure. NEP89 quenched the two films, and PET-MAD relaxed them, and then, with every mass set to 25 u, melted the middle of the stack at 5000 K, held it at 3200 K for 4.5 ps, cooled it to 1400 K in 9 ps and then to 100 K, and relaxed it. r²SCAN at 500 eV (PAW, Γ point, dipole correction) then relaxed it for up to 12 steps, towards 0.12 eV/Å. Atoms tagged 0 stayed where the potentials put them, and those tagged 2 moved as one body. The undoped stacks' and crystalline oxides' values were calculated beforehand in the DFT code, with the same PAW files. A threshold shift is the vacuum step of a blank, which is the same stack with a layer of HfO₂, less this stack's. In trials with P alone, no chain of bonds joined the silica to the hafnia in 3 of 16 cells. The shift of such a cell is that of two separate faces with the oxide between them, and not of a bonded gate stack.", "check_against_measurements": "This method missed its check: for six elements, differences between mean shifts were 0.32 V off, where 0.25 was allowed and predicting no change gives 0.44. That supports a large change's direction, and not its size. The other quantities are unchecked. No measured shift was compared for P. Measured with Y alone, in other stacks: −0.14 V for 0.1 nm of its oxide, and −0.22 V for 0.7 nm (Zheng et al., IEEE Transactions on Electron Devices, 2022).", "limits": "There is no silicon channel, gate metal or fixed charge, and the layer was put at the interface by hand. The potentials have no explicit long-range electrostatics. PET-MAD's energies favour large dipoles more than r²SCAN's do, so it probably exaggerates differences between layers. The slab's free faces can set its gap. The melt's height is fixed by an assumed volume for each oxide, which the added thickness mostly repeats.", "note": "This is one small glass. Its step scatters from glass to glass by 0.6 to 1.2 V, depending on the layer, so only the mean of many is a prediction. A state's shares are as the DFT code divides it among the atoms, and another division would give other shares.", "zero_of_the_shifts": "The blank only adds HfO₂ to HfO₂, which should shift nothing, yet its vacuum step lies 0.26 ± 0.05 V from that of the stack with no layer, for an unknown cause. So the zero of these shifts is unsure by about that much, and those from the blank were mostly more negative than the measured ones.", "threshold_shift_of_all_cells_V": {"mean": -0.339, "standard_error": 0.076, "cells": 128, "mean_from_the_stack_with_no_layer": -0.074}, "r2SCAN": {"vacuum_step_hafnia_less_silica_eV": -0.939, "slab_gap_eV": 4.274, "highest_filled_state_shares": {"Si": 0.0, "O": 0.95, "Hf": 0.03, "Y": 0.01, "P": 0.01}, "lowest_empty_state_shares": {"Si": 0.0, "O": 0.4, "Hf": 0.6, "Y": 0.0, "P": 0.0}, "threshold_shift_V": -0.677, "largest_force_left_eV_per_angstrom": 0.108, "dopants": {"P": {"effective_coordination_number": 4.39, "oxygen_bond_angstrom": 1.582, "share_of_its_oxygens_on_Si": 0.22, "share_of_its_oxygens_on_Hf": 0.56}, "Y": {"effective_coordination_number": 5.05, "oxygen_bond_angstrom": 2.237, "share_of_its_oxygens_on_Si": 0.36, "share_of_its_oxygens_on_Hf": 0.64}}, "Si_O_Si_bridges": 42, "oxygens_on_one_Si": 12, "O_O_bonds": 0}, "structure_from_the_learned_potentials": {"cell_angstrom": [10.5, 10.5, 29.0], "elements": "Si O Si O O O O O O Si O O O O Si Si O Si O Si O O O O Si O Si Si O O Si O O Si Si Si O O O Si O Si O O O Si Si Si Si O O O O O O O O O O O Si Si O O Si O O Si O O O O Hf O O O O O O O O O O O Hf Hf Hf O Hf O O O O O Hf Hf O O Hf O Hf O O O Hf O O O O Hf Hf O O Hf O O O O Hf Hf O O Hf Hf O O Hf O O Hf O O O Hf Hf O O O Hf O Hf O Hf O Y Y O O O O Y O O O O Y O O O Y Y P P O O O", "tags": "1110101011001010111000011000011000001001101011011110011011100010000111001111212221121112122211122121222212112221222121112112111221111221122122221111111111111111111111", "positions_angstrom": [[7.452, 0.521, 11.426], [0.134, 0.72, 10.313], [3.092, 9.087, 11.383], [9.895, 1.526, 6.057], [7.163, 3.816, 10.304], [2.95, 8.216, 5.335], [4.408, 8.768, 12.308], [3.954, 6.67, 8.76], [4.712, 3.364, 14.826], [2.331, 1.611, 11.811], [7.539, 0.433, 5.289], [5.524, 9.154, 5.26], [2.074, 7.813, 11.522], [8.316, 4.594, 7.701], [10.211, 0.762, 11.935], [4.426, 3.384, 8.583], [2.196, 0.218, 15.699], [7.168, 4.636, 8.861], [2.071, 2.304, 10.357], [0.412, 2.685, 6.6], [1.203, 8.597, 7.246], [1.874, 0.763, 8.224], [1.94, 2.366, 6.184], [7.001, 6.178, 9.193], [6.723, 7.24, 10.337], [10.326, 4.081, 6.035], [7.068, 9.426, 5.73], [8.041, 10.284, 8.33], [0.317, 2.795, 8.229], [5.829, 8.377, 9.629], [2.664, 1.474, 16.626], [9.375, 7.399, 7.28], [2.1, 6.208, 6.829], [9.219, 7.242, 5.663], [4.06, 9.236, 5.99], [2.875, 1.327, 7.034], [3.501, 2.13, 12.741], [3.12, 4.274, 8.254], [8.546, 5.795, 5.338], [4.025, 3.556, 13.41], [8.76, 1.435, 11.871], [1.636, 7.568, 6.056], [8.116, 7.612, 10.923], [5.764, 4.244, 8.23], [3.988, 6.595, 13.426], [5.88, 3.129, 11.108], [8.265, 1.59, 6.166], [4.396, 8.217, 8.939], [0.866, 7.06, 10.57], [4.61, 2.986, 10.113], [7.692, 10.418, 9.9], [0.289, 7.352, 5.13], [3.415, 0.221, 5.991], [0.096, 6.498, 11.877], [3.398, 9.119, 9.826], [9.588, 9.929, 7.994], [5.26, 3.962, 12.364], [6.255, 1.604, 11.485], [10.164, 9.94, 12.942], [7.849, 1.303, 7.744], [10.303, 8.498, 8.044], [2.657, 5.803, 8.304], [1.57, 6.011, 9.53], [7.112, 9.356, 7.362], [8.732, 4.411, 6.157], [4.313, 8.902, 7.541], [8.168, 8.371, 5.129], [1.008, 1.666, 9.266], [2.474, 10.496, 11.781], [0.095, 8.114, 9.609], [4.19, 2.051, 7.68], [7.878, 3.098, 5.664], [2.633, 7.573, 19.647], [2.078, 2.918, 16.165], [0.998, 6.106, 20.114], [9.713, 1.149, 18.267], [0.879, 4.399, 23.87], [6.484, 1.272, 18.026], [4.38, 4.4, 23.87], [0.88, 9.648, 23.871], [9.632, 1.99, 21.861], [4.4, 0.874, 19.999], [2.224, 6.991, 17.698], [7.88, 9.647, 23.87], [0.713, 10.153, 18.776], [2.536, 2.458, 19.794], [6.166, 7.153, 19.063], [4.381, 9.648, 23.87], [9.758, 7.201, 19.706], [6.131, 9.965, 22.051], [6.129, 1.992, 21.861], [9.631, 9.965, 22.05], [4.482, 8.954, 16.495], [0.161, 5.078, 15.534], [2.457, 8.687, 16.386], [2.63, 8.498, 23.441], [4.377, 7.208, 23.808], [0.764, 3.466, 19.429], [9.631, 3.248, 23.443], [9.776, 6.078, 17.983], [4.381, 5.833, 22.34], [7.882, 4.399, 23.871], [7.883, 7.206, 23.811], [4.382, 1.958, 23.818], [8.761, 5.891, 16.224], [2.63, 4.717, 22.052], [6.488, 9.119, 18.272], [4.314, 5.836, 20.194], [9.631, 4.712, 22.048], [6.131, 3.248, 23.444], [9.631, 8.497, 23.442], [7.852, 0.817, 20.202], [0.88, 7.206, 23.815], [4.382, 0.586, 22.345], [2.625, 7.244, 21.857], [4.923, 5.876, 18.04], [0.881, 1.957, 23.816], [4.409, 3.458, 20.238], [6.254, 2.328, 19.807], [4.664, 10.14, 18.349], [2.632, 1.995, 21.863], [3.099, 4.181, 18.48], [9.611, 2.399, 19.853], [2.63, 3.25, 23.445], [0.945, 8.603, 20.04], [7.742, 4.273, 15.951], [10.126, 10.085, 15.248], [6.132, 4.716, 22.053], [6.131, 7.241, 21.859], [8.061, 10.463, 18.243], [7.838, 6.519, 20.078], [4.244, 1.321, 16.966], [8.265, 10.029, 16.177], [7.882, 0.583, 22.343], [0.88, 5.835, 22.341], [7.212, 6.9, 17.237], [5.668, 3.764, 18.396], [7.881, 1.956, 23.813], [0.882, 0.585, 22.344], [0.902, 0.998, 20.322], [7.883, 5.832, 22.341], [9.634, 7.241, 21.859], [6.13, 8.498, 23.441], [2.632, 9.969, 22.054], [8.638, 8.179, 12.811], [1.761, 6.42, 13.468], [6.214, 7.732, 13.763], [1.551, 8.063, 14.76], [5.681, 6.712, 11.554], [10.09, 1.443, 15.155], [6.655, 8.454, 15.887], [2.029, 1.344, 18.161], [7.949, 3.404, 19.791], [7.324, 9.845, 12.48], [2.667, 9.448, 18.413], [1.186, 5.015, 17.704], [0.456, 9.345, 16.911], [8.688, 7.504, 14.935], [9.269, 9.042, 18.992], [6.054, 2.994, 16.383], [0.728, 3.161, 14.59], [5.079, 7.419, 12.809], [4.484, 4.677, 19.036], [4.548, 8.377, 19.586], [0.85, 1.808, 12.58], [2.55, 4.325, 13.507]]}, "structure_after_r2SCAN": {"cell_angstrom": [10.5, 10.5, 29.0], "elements": "Si O Si O O O O O O Si O O O O Si Si O Si O Si O O O O Si O Si Si O O Si O O Si Si Si O O O Si O Si O O O Si Si Si Si O O O O O O O O O O O Si Si O O Si O O Si O O O O Hf O O O O O O O O O O O Hf Hf Hf O Hf O O O O O Hf Hf O O Hf O Hf O O O Hf O O O O Hf Hf O O Hf O O O O Hf Hf O O Hf Hf O O Hf O O Hf O O O Hf Hf O O O Hf O Hf O Hf O Y Y O O O O Y O O O O Y O O O Y Y P P O O O", "tags": "1110101011001010111000011000011000001001101011011110011011100010000111001111212221121112122211122121222212112221222121112112111221111221122122221111111111111111111111", "positions_angstrom": [[7.582, 0.573, 11.448], [0.198, 0.793, 10.253], [3.204, 9.202, 11.38], [9.895, 1.526, 6.057], [7.279, 3.642, 10.194], [2.95, 8.216, 5.335], [4.52, 8.92, 12.32], [3.954, 6.67, 8.76], [4.981, 3.72, 14.61], [2.481, 1.757, 11.722], [7.539, 0.433, 5.289], [5.524, 9.154, 5.26], [2.177, 7.927, 11.48], [8.316, 4.594, 7.701], [10.338, 0.932, 11.853], [4.426, 3.384, 8.583], [2.706, 0.52, 15.39], [7.185, 4.58, 8.855], [2.18, 2.39, 10.248], [0.412, 2.685, 6.6], [1.203, 8.597, 7.246], [1.874, 0.763, 8.224], [1.94, 2.366, 6.184], [6.99, 6.075, 9.32], [6.702, 7.214, 10.375], [10.326, 4.081, 6.035], [7.068, 9.426, 5.73], [8.041, 10.284, 8.33], [0.317, 2.795, 8.229], [5.883, 8.337, 9.567], [3.199, 1.812, 16.253], [9.375, 7.399, 7.28], [2.1, 6.208, 6.829], [9.219, 7.242, 5.663], [4.06, 9.236, 5.99], [2.875, 1.327, 7.034], [3.602, 2.322, 12.693], [3.12, 4.274, 8.254], [8.546, 5.795, 5.338], [4.189, 3.794, 13.235], [8.866, 1.558, 11.82], [1.636, 7.568, 6.056], [8.098, 7.645, 10.894], [5.764, 4.244, 8.23], [4.09, 6.876, 13.636], [5.981, 3.07, 11.03], [8.265, 1.59, 6.166], [4.426, 8.212, 8.932], [0.972, 7.145, 10.565], [4.7, 2.854, 10.063], [7.734, 10.447, 9.914], [0.289, 7.352, 5.13], [3.415, 0.221, 5.991], [0.192, 6.64, 11.884], [3.507, 9.188, 9.822], [9.588, 9.929, 7.994], [5.402, 4.091, 12.143], [6.333, 1.594, 11.576], [10.426, 10.084, 12.768], [7.849, 1.303, 7.744], [10.303, 8.498, 8.044], [2.657, 5.803, 8.304], [1.593, 6.041, 9.538], [7.112, 9.356, 7.362], [8.732, 4.411, 6.157], [4.313, 8.902, 7.541], [8.168, 8.371, 5.129], [1.067, 1.722, 9.238], [2.628, 10.644, 11.736], [0.132, 8.155, 9.612], [4.19, 2.051, 7.68], [7.878, 3.098, 5.664], [3.257, 7.932, 19.255], [2.491, 3.215, 15.832], [1.68, 6.462, 19.701], [10.343, 1.461, 17.881], [1.556, 4.793, 23.466], [7.06, 1.537, 17.621], [5.058, 4.794, 23.466], [1.557, 10.043, 23.466], [10.309, 2.384, 21.456], [5.02, 1.26, 19.592], [2.865, 7.312, 17.286], [8.557, 10.042, 23.465], [1.344, 10.501, 18.437], [3.212, 2.809, 19.403], [6.762, 7.479, 18.819], [5.059, 10.042, 23.466], [10.394, 7.55, 19.328], [6.808, 10.359, 21.646], [6.806, 2.386, 21.457], [10.309, 10.359, 21.645], [5.068, 9.329, 16.145], [0.698, 5.464, 15.2], [3.036, 8.997, 16.038], [3.307, 8.892, 23.037], [5.054, 7.602, 23.404], [1.405, 3.808, 19.025], [10.308, 3.642, 23.039], [10.387, 6.369, 17.658], [5.058, 6.227, 21.936], [8.56, 4.793, 23.467], [8.56, 7.6, 23.406], [5.059, 2.352, 23.413], [9.233, 6.094, 16.001], [3.307, 5.111, 21.648], [7.1, 9.419, 17.953], [5.046, 6.205, 19.803], [10.308, 5.106, 21.644], [6.808, 3.642, 23.04], [10.308, 8.891, 23.037], [8.497, 1.199, 19.801], [1.558, 7.6, 23.41], [5.059, 0.98, 21.94], [3.302, 7.638, 21.452], [5.556, 6.226, 17.652], [1.558, 2.352, 23.412], [5.104, 3.837, 19.85], [6.914, 2.68, 19.385], [5.288, 10.475, 17.958], [3.31, 2.39, 21.458], [3.741, 4.53, 18.117], [10.254, 2.743, 19.438], [3.308, 3.644, 23.041], [1.588, 8.954, 19.685], [8.347, 4.41, 15.617], [10.757, 10.219, 14.965], [6.809, 5.11, 21.648], [6.809, 7.635, 21.454], [8.687, 10.758, 17.86], [8.504, 6.841, 19.745], [4.798, 1.668, 16.532], [8.893, 10.15, 15.882], [8.559, 0.977, 21.939], [1.557, 6.229, 21.936], [7.8, 7.161, 17.001], [6.281, 4.073, 17.936], [8.558, 2.35, 23.408], [1.559, 0.979, 21.94], [1.56, 1.383, 19.94], [8.56, 6.226, 21.937], [10.311, 7.635, 21.454], [6.808, 8.892, 23.036], [3.309, 10.363, 21.649], [8.994, 8.27, 12.606], [1.834, 6.623, 13.534], [6.413, 7.838, 13.687], [1.823, 8.57, 14.462], [5.613, 6.792, 11.586], [10.586, 1.59, 14.916], [7.195, 8.696, 15.615], [2.668, 1.665, 17.813], [8.598, 3.759, 19.315], [7.587, 9.925, 12.536], [3.284, 9.772, 18.019], [1.805, 5.35, 17.371], [1.06, 9.557, 16.68], [9.086, 7.582, 14.648], [9.869, 9.39, 18.701], [6.526, 3.216, 15.952], [0.993, 3.391, 14.367], [5.178, 7.574, 12.869], [5.146, 5.021, 18.623], [5.152, 8.753, 19.243], [0.979, 2.007, 12.418], [2.749, 4.592, 13.233]]}, "run_times": ["melt and quench of 2 cells with the learned potential PET-MAD, 64 runs (166 atoms): 2,109 to 5,119 s each on 4 vCPUs (AMD EPYC, Intel Xeon).", "r²SCAN relaxation, 128 runs (166 atoms): 110 to 1,414 s each on 16 vCPUs (AMD EPYC, Intel Xeon).", "HSE06 single point, 4 runs (166 atoms): 738 to 1,141 s each on 16 vCPUs (Intel Xeon)."]}